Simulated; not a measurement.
{"formula": "PuP2O6F2", "space_group": "C2/m", "property": "magnetic ground state among collinear orders", "method": {"name": "r²SCAN+rVV10", "program": "dft", "known_error": "On compounds of Ce, Yb and the actinides in our tests, it told rightly whether a magnet has a net moment or is an antiferromagnet in 29 of 41, and gave moments to 30 of 43 that have no magnetic order."}, "notes": ["The moments are spins alone, and a site's is that within a sphere whose radius is about 0.4 of its atom's shortest bond.", "The values with spin–orbit coupling rest on a further run, with no atom moved and the spins started along c. All the others leave it out. A small change in an actinide's spin doesn't show that the coupling matters little.", "A partly filled 5f shell has several states in r²SCAN, and a calculation can end in one that is up to 0.1 eV per atom above the lowest, with another gap and another ranking of the magnetic orders. An order of the 5f electrons can distort a crystal far more here than it really does: in our tests it strained a cubic one by 3.5%.", "The moments on plutonium are the spins alone, without the orbital moment, which opposes the spin and is usually as large or larger. The real moments on plutonium, and their order, may be quite different, or they may vanish.", "r²SCAN puts the filled 5f levels of plutonium too high and the empty ones too low, so the real gap may be much wider than r²SCAN's, as it was by 1.5 to 2 eV in our tests of three dioxides."], "caution": "Some of these results are doubtful; see the notes after them.", "values": {"magnetic_order": "ferromagnetic", "kind_of_order_is_decided_in_this_method": false, "net_moment_μB_per_formula_unit": 4.0, "magnetisation_T": 0.3, "site_moments_μB": {"Pu": 3.54}, "with_spin_orbit": {"sizes_of_spin_moments_μB": {"Pu": 3.39}, "net_spin_moment_μB_per_formula_unit": 3.85}, "without_it_on_the_same_k_points": {"sizes_of_spin_moments_μB": {"Pu": 3.54}, "net_spin_moment_μB_per_formula_unit": 4.0}, "list_of_orders_from_another_structure_or_filling": [{"order": "spins opposed in all of the Pu–Pu pairs at 5.45 Å and 2/3 at 5.71 Å", "energy_meV_per_magnetic_atom": -49}, {"order": "spins opposed in none of the Pu–Pu pairs at 5.45 Å and 2/3 at 5.71 Å", "energy_meV_per_magnetic_atom": -49}, {"order": "parallel spins", "energy_meV_per_magnetic_atom": 0}, {"order": "spins opposed in all of the Pu–Pu pairs at 5.45 Å and none at 5.71 Å", "energy_meV_per_magnetic_atom": 0.0}]}, "structure": {"cell": {"a": 9.75, "b": 5.784, "c": 5.453, "beta": 91.52}, "sites": [["Pu", "2a", 0, 0, 0], ["P", "4i", 0.3422, 0, 0.708], ["O", "4i", 0.2031, 0, 0.8246], ["O", "8j", 0.0764, 0.2815, 0.2431], ["F", "4i", 0.3132, 0, 0.4265]], "relaxed_in": "r²SCAN+rVV10", "starting_structure": "a calculated one, made by putting other elements into a structure from the Materials Project or the Crystallography Open Database and relaxing it with the learned potential PET-OMat"}, "ground_state": {"method": "r²SCAN+rVV10", "program": "dft", "energy_above_hull_meV_per_atom": 0}, "notes_on_the_results": {"notes": ["By their coarse meshes of k-points, the list's energies can be several meV off.", "The runs in the list of orders had another structure, spin state or filling of the orbitals than the ground state, so their energies don't measure the coupling of its spins.", "The crystal's relaxation began in space group P-3m1 with 11 atoms in the primitive cell, and didn't keep that symmetry.", "The magnetic order is undecided, since an order that lay near or below parallel spins in rougher runs has no final run on this structure. The values are for the lowest that has one.", "This is the lowest state found from 13 collinear starts. The list's distances and energies, per Pu, are from rougher runs with fewer k-points, on one structure from earlier in the search, far from the final one. With the two compared states relaxed and with the full k-points, the best other state (spins opposed in half of the pairs at 5.45 Å and 2/3 at 5.71 Å) lies 2.0 meV per Pu higher.", "Parallel spins gain 34 meV per Pu by a distortion that changes the crystal's symmetry, to which an opposed order led. Much of that gain may come from another filling of the f orbitals, and not from the atoms' moves.", "Another order, which lay level with parallel spins in the rougher runs, has no final run on this state's structure. So their lead may be smaller."]}}